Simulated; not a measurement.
{"formula": "Ca2ZrTiN4", "space_group": "P2/m", "property": "effective masses", "method": {"name": "r²SCAN without spin–orbit coupling or phonons, as the bare bands' conductivity masses, averaged over each edge's carriers at 300 K", "program": "The DFT code and BoltzTraP2 26.3.1"}, "notes": ["A carrier's mass is the harmonic mean over directions.", "The distance to the next band is the least at one k-point, among the states within 0.1 eV of the edge."], "caution": "Some of these results are doubtful; see the notes after them.", "structure": {"cell": {"a": 5.572, "b": 3.227, "c": 5.831, "beta": 108.55}, "sites": [["Ca", "1a", 0, 0, 0], ["Ca", "1e", 0.5, 0.5, 0], ["Zr", "1f", 0, 0.5, 0.5], ["Ti", "1g", 0.5, 0, 0.5], ["N", "2m", 0.2465, 0, 0.7118], ["N", "2n", 0.2719, 0.5, 0.2912]], "relaxed_in": "r²SCAN", "starting_structure": "a calculated one from the Alexandria database"}, "values": {"electron_mass_mₑ": 0.35, "electron_masses_by_direction_mₑ": {"along b": 0.3, "at 2° from [101]": 0.32, "along [10−1]": 0.5}, "electron_density_of_states_mass_mₑ": 0.63, "effective_density_of_conduction_states_at_300_K_per_cm3": 1.3e+19, "conduction_bottom_at": "Γ", "distance_to_the_next_conduction_band_eV": 0.01, "hole_mass_mₑ": 0.46, "hole_masses_by_direction_mₑ": {"at 8° from a": 0.32, "along b": 0.45, "at 8° from the normal to the ab plane": 0.95}, "hole_density_of_states_mass_mₑ": 0.59, "effective_density_of_valence_states_at_300_K_per_cm3": 1.1e+19, "valence_top_at": "Γ", "distance_to_the_next_valence_band_eV": 0.01}, "ground_state": {"method": "r²SCAN", "program": "dft", "energy_above_hull_meV_per_atom": 45, "magnetic_order": "none"}, "notes_on_the_results": {"notes": ["The gap of these bands, 0.47 eV, is well under HSE06's with spin–orbit coupling, 1.06, so a light band's mass is probably too light.", "The remaining notes are on the crystal's structure and ground state.", "In r²SCAN, a gap as narrow as this crystal's is often half the real one, or less."], "on_the_method": {"known_error": "These bands' gap is far from HSE06's, which our tests don't cover, and a light band's mass can then be off by a factor of two or more."}}, "run_times": {"this_property": ["r²SCAN single point with band energies (8 atoms, 240 k-points, bands at 144 k-points): 21 s on 4 vCPUs (AMD EPYC).", "r²SCAN single point with band energies, 4 runs (8 atoms, 240 k-points): from 8 s (bands at 287 k-points) to 9 s (bands at 320 k-points) on 16 vCPUs (AMD EPYC), summing to 33 s.", "BoltzTraP2, band interpolation and Boltzmann transport (8 atoms, 5 bands, 660 irreducible k-points): 13 s on 4 vCPUs (AMD EPYC).", "Together these used 11 vCPU-minutes."]}}